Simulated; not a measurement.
{"formula": "Ag4FeF8", "space_group": "C2/m", "property": "phonon spectrum", "method": {"name": "harmonic phonons by finite displacements in r²SCAN+U", "program": "Our DFT code for the forces and phonopy 4.13 for the interpolation, with our own scripts for the force constants and sums", "known_error": "In our tests of r²SCAN, 11 of 136 crystals with a measured structure had an imaginary mode, and in 7 crystals whose lowest mode was at 20i to 73i cm⁻¹, VASP's lay within 9 cm⁻¹ of it."}, "notes": ["The force constants are from frozen waves at 6 distinct wavevectors, on a superlattice that is at least 13 Å across. The softest waves were calculated again with more k-points.", "The electrons are smeared by 0.15 eV, which weakens any anomaly that comes from the Fermi surface.", "The zone's boundary is listed only where a wave doubles the cell.", "r²SCAN can invent an imaginary mode in a magnetic metal: in our test it gave a stable ferromagnet (hcp Co) a large one, in two programs.", "The k-points can move a metal's low modes far: in our tests a denser mesh raised one by half in one metal, and made a large imaginary one real in another.", "The dispersion's lines are in the reciprocal axes of the conventional cell, and run from Γ up to the wave that doubles the primitive cell. A point with * is interpolated, which is least sure for the lowest branches, and can make a real mode imaginary.", "A negative frequency is an imaginary one.", "Wavevectors q are in the reciprocal axes of the conventional cell.", "The remaining notes are on the crystal's structure and ground state.", "r²SCAN+U can choose the wrong magnetic order, or give one to a crystal that really has none."], "caution": "Some of these results are doubtful; see the notes after them.", "values": {"has_imaginary_modes": true, "most_imaginary_frequency_cm-1": -34, "most_imaginary_at": "q = (0, 0, 1/2)", "highest_frequency_cm-1": 486, "optical_frequencies_at_gamma_cm-1": [-26, 33, 36, 43, 68, 72, 76, 82, 91, 103, 110, 115, 124, 127, 130, 137, 138, 158, 185, 214, 218, 234, 241, 273, 275, 283, 286, 290, 303, 305, 327, 343, 421, 458, 465, 485], "frequencies_at_zone_boundary_cm-1": {"q = (0, 0, 1/2)": [-34, -20, 24, 39, 41, 53, 53, 54, 67, 77, 87, 95, 112, 113, 114, 126, 130, 157, 163, 170, 175, 180, 208, 216, 230, 246, 247, 257, 269, 275, 293, 300, 313, 336, 354, 418, 452, 455, 485], "q = (1, 0, 1/2)": [-33, -14, 35, 36, 40, 52, 56, 57, 64, 82, 82, 99, 105, 120, 122, 126, 141, 155, 161, 163, 184, 196, 204, 208, 234, 235, 240, 256, 264, 284, 299, 305, 305, 337, 355, 417, 452, 459, 486], "q = (1, 0, 0)": [-26, 13, 22, 34, 39, 55, 72, 80, 81, 88, 91, 93, 97, 110, 111, 127, 135, 135, 148, 180, 186, 189, 204, 214, 230, 231, 233, 259, 259, 259, 302, 320, 325, 348, 357, 412, 439, 444, 486], "q = (1/2, 1/2, 0)": [-20, -19, 30, 37, 40, 49, 51, 63, 63, 72, 84, 103, 112, 115, 126, 143, 150, 154, 155, 168, 176, 191, 199, 214, 234, 241, 246, 261, 266, 273, 285, 302, 309, 337, 353, 417, 448, 461, 486], "q = (1/2, 1/2, 1/2)": [-9, -6, 14, 20, 40, 48, 52, 69, 84, 87, 89, 93, 98, 110, 127, 131, 142, 146, 148, 153, 159, 195, 216, 222, 223, 229, 257, 270, 271, 278, 284, 296, 322, 332, 360, 417, 445, 463, 485]}, "dispersion_cm-1": {"(ζ, 0, 0)": {"ζ = 0": [-26, 0, 0, 0, 33, 36, 43, 68, 72, 76, 82, 91, 103, 110, 115, 124, 127, 130, 137, 138, 158, 185, 214, 218, 234, 241, 273, 275, 283, 286, 290, 303, 305, 327, 343, 421, 458, 465, 485], "ζ = 1/2*": [-26, 18, 26, 42, 44, 52, 58, 61, 65, 82, 90, 91, 102, 113, 119, 122, 123, 137, 161, 174, 184, 186, 203, 209, 232, 239, 245, 266, 268, 274, 303, 304, 309, 337, 352, 419, 449, 455, 486], "ζ = 1": [-26, 13, 22, 34, 39, 55, 72, 80, 81, 88, 91, 93, 97, 110, 111, 127, 135, 135, 148, 180, 186, 189, 204, 214, 230, 231, 233, 259, 259, 259, 302, 320, 325, 348, 357, 412, 439, 444, 486]}, "(0, ζ, 0)": {"ζ = 0": [-26, 0, 0, 0, 33, 36, 43, 68, 72, 76, 82, 91, 103, 110, 115, 124, 127, 130, 137, 138, 158, 185, 214, 218, 234, 241, 273, 275, 283, 286, 290, 303, 305, 327, 343, 421, 458, 465, 485], "ζ = 1/2*": [-27, -20, 27, 35, 37, 49, 64, 70, 74, 76, 81, 85, 94, 127, 136, 141, 147, 152, 154, 160, 163, 176, 204, 216, 233, 237, 245, 262, 267, 279, 285, 310, 316, 336, 351, 417, 448, 459, 486], "ζ = 7/12*": [-30, -15, 26, 31, 37, 57, 65, 73, 75, 80, 84, 86, 96, 127, 134, 137, 146, 150, 156, 157, 168, 185, 201, 214, 229, 235, 246, 255, 267, 277, 286, 313, 318, 339, 352, 415, 445, 456, 486], "ζ = 1": [-26, 13, 22, 34, 39, 55, 72, 80, 81, 88, 91, 93, 97, 110, 111, 127, 135, 135, 148, 180, 186, 189, 204, 214, 230, 231, 233, 259, 259, 259, 302, 320, 325, 348, 357, 412, 439, 444, 486]}, "(0, 0, ζ)": {"ζ = 0": [-26, 0, 0, 0, 33, 36, 43, 68, 72, 76, 82, 91, 103, 110, 115, 124, 127, 130, 137, 138, 158, 185, 214, 218, 234, 241, 273, 275, 283, 286, 290, 303, 305, 327, 343, 421, 458, 465, 485], "ζ = 1/4*": [-30, 9, 19, 25, 41, 43, 48, 60, 63, 81, 81, 93, 99, 112, 118, 130, 130, 145, 149, 158, 162, 180, 213, 215, 232, 243, 258, 265, 276, 285, 294, 300, 309, 332, 349, 420, 456, 458, 485], "ζ = 1/2": [-34, -20, 24, 39, 41, 53, 53, 54, 67, 77, 87, 95, 112, 113, 114, 126, 130, 157, 163, 170, 175, 180, 208, 216, 230, 246, 247, 257, 269, 275, 293, 300, 313, 336, 354, 418, 452, 455, 485]}}, "density_of_states": {"bin_width_cm-1": 25, "percent_of_modes": [3, 8, 8, 9, 6, 9, 7, 4, 5, 6, 7, 5, 5, 3, 2, 0, 3, 2, 4, 3], "percent_imaginary": 3.2}, "mean_frequency_cm-1": null, "zero_point_energy_meV_per_atom": null, "vibrational_entropy_J_per_K_mol_atoms": null, "isochoric_heat_capacity_J_per_K_mol_atoms": null}, "structure": {"cell": {"a": 11.165, "b": 7.094, "c": 6.591, "beta": 124.68}, "sites": [["Ag", "4e", 0.25, 0.25, 0], ["Ag", "4f", 0.25, 0.25, 0.5], ["Fe", "2a", 0, 0, 0], ["F", "4i", 0.2145, 0, 0.2093], ["F", "4i", 0.2551, 0, 0.709], ["F", "8j", 0.0032, 0.1937, 0.7973]], "relaxed_in": "r²SCAN+U (U = 2.5 eV on Fe)", "starting_structure": "a calculated one from the Alexandria database"}, "ground_state": {"method": "r²SCAN+U", "program": "our DFT code", "energy_above_hull_meV_per_atom": 81, "magnetic_order": "ferromagnetic", "kind_of_order_is_decided_in_this_method": false}, "notes_on_the_results": {"notes": ["There are imaginary modes at 6 of the 6 wavevectors that were calculated. The lowest calculated mode is 34i cm⁻¹ at q = (0, 0, 1/2). It has 92% of its kinetic energy on Ag. Ag moves furthest. So the crystal, as calculated, would distort at 0 K, unless zero-point motion prevents it. Heat can make such a structure stable, which harmonic phonons can't show.", "The sums over the modes don't count as values, since they need every mode to be real. With every imaginary mode, which is 3.2% of all, taken as a real one of the same size, the sums over the zone give a mean frequency of 190 cm⁻¹, a zero-point energy of 35.4 meV per atom, and at 298 K an entropy of 36.1 and a heat capacity of 22.7 J/(K·mol of atoms). The lowest gap in the spectrum runs from 360 to 412 cm⁻¹.", "It's calculated as a metal, without LO–TO splitting, so if the real crystal has a gap, the top of each band of modes may be too low.", "The forces are those of its calculated ferromagnetic order at 0 K.", "The remaining notes are on the crystal's structure and ground state.", "The magnetic order is undecided, since the lowest states are too close to rank with confidence.", "The ground state's Fermi level lies about 0.5 eV below a gap of about 1.3 eV, with 1 hole between them for every 13 atoms.", "The crystal comes out as a metal with its U, which suits insulators: a U favours moments, and an order of charges or orbitals that would open a gap can be missed."]}, "run_times": {"this_property": ["Our DFT code, r²SCAN+U single point, 148 runs (spin-polarised): from 13 s (13 atoms, 192 k-points) to 6.3 min (26 atoms, 240 k-points) on 16 vCPUs, summing to 5.0 h.", "phonopy, phonon spectrum and thermal properties from given force constants (13 atoms): 3 s on 4 vCPUs (AMD EPYC).", "phonopy, phonon density of states from given force constants (13 atoms): 2 s on 4 vCPUs (AMD EPYC).", "phonopy, phonon dispersion from given force constants (13 atoms): 2 s on 4 vCPUs (AMD EPYC).", "Together these used 79 vCPU-hours."]}}